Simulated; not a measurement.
{"formula": "Ta4Nb5Au", "space_group": "P4/mmm", "property": "plasma frequency and Fermi velocity", "method": {"name": "r²SCAN", "program": "The DFT code and BoltzTraP2 26.3.1", "known_error": "In our tests on 28 metals, its plasma frequencies missed the measured ones by 13% in the median and were mostly too high, most of all in the magnets Fe and FeSn, at 1.7 and 2.6 times the measured."}, "notes": ["BoltzTraP2 interpolated the bands from 768 irreducible k-points. The sums over the Fermi surface are at 300 K, without spin–orbit coupling. The plasma frequency is Drude's, unscreened. All electrons are taken to have one mean free path λ, which isn't calculated. Correlations that make electrons heavier are left out."], "structure": {"cell": {"a": 3.327, "c": 16.235}, "sites": [["Ta", "2g", 0, 0, 0.0998], ["Ta", "2g", 0, 0, 0.3026], ["Nb", "1c", 0.5, 0.5, 0], ["Nb", "2h", 0.5, 0.5, 0.204], ["Nb", "2h", 0.5, 0.5, 0.3981], ["Au", "1b", 0, 0, 0.5]], "relaxed_in": "r²SCAN", "starting_structure": "a calculated one from the Alexandria database"}, "values": {"plasma_frequency_eV": 5.55, "rms_fermi_velocity_1e5_m_per_s": 4.47, "resistivity_times_mean_free_path_1e-16_ohm_m2": 7.6, "lowest_plasma_frequency_eV": 4.45, "highest_plasma_frequency_eV": 6.03, "resistivity_times_mean_free_path_along_best_axis_1e-16_ohm_m2": 6.35, "resistivity_times_mean_free_path_along_worst_axis_1e-16_ohm_m2": 12.5}, "ground_state": {"method": "r²SCAN", "program": "dft", "energy_above_hull_meV_per_atom": 47, "magnetic_order": "none"}, "notes_on_the_results": {"notes": ["The plasma frequency is 6.03 eV in the ab plane and 4.45 along c, with a root mean square of 5.55. On their own k-mesh, these sums have 1.06 states per eV and atom at the Fermi level.", "The resistivity times λ is 6.35 × 10⁻¹⁶ Ω m² in the ab plane and 12.5 along c, with a harmonic mean of 7.60."]}, "run_times": {"this_property": ["r²SCAN single point with band energies (10 atoms, 288 k-points, bands at 56 k-points): 14 s on 4 vCPUs (AMD EPYC).", "r²SCAN single point with band energies, 6 runs (10 atoms, 288 k-points): from 11 s (bands at 128 k-points) to 24 s (bands at 320 k-points) on 16 vCPUs, summing to 1.9 min.", "BoltzTraP2, band interpolation and Boltzmann transport, 4 runs (10 atoms, 13 bands): from 5 s (128 irreducible k-points) to 9 s (768 irreducible k-points) on 4 vCPUs (AMD EPYC), summing to 26 s.", "Together these used 33 vCPU-minutes."]}}